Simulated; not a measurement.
{"formula": "Sr2Pt3CuSi4", "space_group": "P-4m2", "property": "plasma frequency and Fermi velocity", "method": {"name": "r²SCAN", "program": "The DFT code and BoltzTraP2 26.3.1", "known_error": "In our tests on 28 metals, its plasma frequencies missed the measured ones by 13% in the median and were mostly too high, most of all in the magnets Fe and FeSn, at 1.7 and 2.6 times the measured."}, "notes": ["BoltzTraP2 interpolated the bands from 288 irreducible k-points. The sums over the Fermi surface are at 300 K, without spin–orbit coupling. The plasma frequency is Drude's, unscreened. All electrons are taken to have one mean free path λ, which isn't calculated. Correlations that make electrons heavier are left out."], "structure": {"cell": {"a": 4.278, "c": 9.9}, "sites": [["Sr", "2g", 0, 0.5, 0.2504], ["Pt", "1a", 0, 0, 0], ["Pt", "2g", 0, 0.5, 0.6221], ["Cu", "1b", 0.5, 0.5, 0], ["Si", "1c", 0.5, 0.5, 0.5], ["Si", "1d", 0, 0, 0.5], ["Si", "2g", 0, 0.5, 0.8745]], "relaxed_in": "r²SCAN", "starting_structure": "a calculated one from the Alexandria database"}, "values": {"plasma_frequency_eV": 4.69, "rms_fermi_velocity_1e5_m_per_s": 6.08, "resistivity_times_mean_free_path_1e-16_ohm_m2": 14.2, "lowest_plasma_frequency_eV": 3.07, "highest_plasma_frequency_eV": 5.31, "resistivity_times_mean_free_path_along_best_axis_1e-16_ohm_m2": 11.0, "resistivity_times_mean_free_path_along_worst_axis_1e-16_ohm_m2": 33.8}, "ground_state": {"method": "r²SCAN", "program": "dft", "energy_above_hull_meV_per_atom": 21, "magnetic_order": "none"}, "notes_on_the_results": {"notes": ["The plasma frequency is 5.31 eV in the ab plane and 3.07 along c, with a root mean square of 4.69. On their own k-mesh, these sums have 0.41 states per eV and atom at the Fermi level.", "The resistivity times λ is 11.0 × 10⁻¹⁶ Ω m² in the ab plane and 33.8 along c, with a harmonic mean of 14.2."]}, "run_times": {"this_property": ["r²SCAN single point with band energies (10 atoms, 256 k-points, bands at 50 k-points): 21 s on 4 vCPUs (AMD EPYC).", "r²SCAN single point with band energies, 4 runs (10 atoms, 256 k-points): from 15 s (bands at 126 k-points) to 26 s (bands at 288 k-points) on 16 vCPUs (AMD EPYC), summing to 79 s.", "BoltzTraP2, band interpolation and Boltzmann transport, 3 runs (10 atoms, 7 bands): from 5 s (50 irreducible k-points) to 8 s (288 irreducible k-points) on 4 vCPUs (AMD EPYC), summing to 19 s.", "Together these used 24 vCPU-minutes."]}}